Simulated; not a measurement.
{"formula": "Sr2Pt3O8", "space_group": "R-3m", "property": "quasiparticle band gap", "method": {"name": "G₀W₀ from r²SCAN, without phonons or spin–orbit coupling, but for the values that name the coupling", "program": "dft", "known_error": "In our tests on nine compounds of Fe, Co, Ni, Ru or Pt without moments, whose gaps are under 3 eV, G₀W₀ from r²SCAN missed the measured gap by 0.25 eV on average, and was usually too wide."}, "notes": ["For the gap with spin–orbit coupling, each band edge is moved as the coupling moves it in r²SCAN.", "Excitons absorb light below this gap: by some tens of meV in a covalent semiconductor, by up to several tenths of an eV in an oxide, and by 1 to 4 eV where molecular ions or separate groups, such as NO₂⁻ or VO₄³⁻, hold them.", "The DFT code gives the quasiparticle levels, and our own scripts extrapolate them in plane waves and k-points and interpolate them onto a denser mesh of k-points.", "Coordinates of k are in the reciprocal axes of the conventional cell."], "caution": "Some of these results are doubtful; see the notes after them.", "structure": {"cell": {"a": 6.322, "c": 16.121}, "sites": [["Sr", "6c", 0, 0, 0.3559], ["Pt", "9d", 0.5, 0, 0.5], ["O", "6c", 0, 0, 0.1082], ["O", "18h", 0.1471, 0.8529, 0.2327]], "relaxed_in": "r²SCAN", "starting_structure": "a calculated one, made by putting other elements into a structure from the Materials Project or the Crystallography Open Database and relaxing it with the learned potential PET-OMat"}, "values": {"band_gap_eV": 2.59, "gap_type": "indirect", "valence_top_at": "Γ", "conduction_bottom_at": "near k = (0, 0.37, 0.07)", "least_direct_gap_eV": 2.76, "least_direct_gap_at": "near k = (0, 0.3, 0.04)", "numerical_error_eV": 0.07, "quasiparticle_weight_at_valence_top": 0.75, "quasiparticle_weight_at_conduction_bottom": 0.76, "gap_between_the_same_states_in_r²SCAN_eV": 0.99, "gap_between_the_same_states_with_bare_exchange_eV": 10.8, "band_gap_with_spin_orbit_eV": 2.66, "least_direct_gap_with_spin_orbit_eV": 2.83}, "ground_state": {"method": "r²SCAN", "program": "dft", "energy_above_hull_meV_per_atom": 0, "band_gap_eV": 0.99, "band_gap_with_spin_orbit_eV": 1.06, "magnetic_order": "none"}, "notes_on_the_results": {"notes": ["On 64 k-points, with the screening and the empty bands cut off at 100 eV, G₀W₀'s gap is an unconverged 2.37 eV. Extrapolating the mesh, from 27 and 64 points, changes that by −0.01 eV. Extrapolating the basis, by runs with harder PAW files and cutoffs of up to 260 eV on a coarser mesh, and by a remainder that is fitted to higher cutoffs in small cells, changes it by +0.23 eV. An edge lies between the mesh's points, where the correction is interpolated. The numerical error is about ±0.07 eV, mostly from the basis.", "G₀W₀ more than doubles r²SCAN's gap, so it depends more than usual on that start. In our tests on 14 such crystals, a start from HSE06 gave 0.1 to 1.3 eV more, with a median of 0.45."]}, "run_times": {"this_property": ["G₀W₀@r²SCAN quasiparticle energies with their ground state, 5 runs (13 atoms): from 12 s (4 k-points, 483 bands, 100 eV screening cutoff) to 44 s (4 k-points, 1,832 bands, 260 eV screening cutoff) on 4 vCPUs (Intel Xeon), summing to 1.9 min.", "G₀W₀@r²SCAN quasiparticle energies with their ground state (13 atoms, 4×4×4 k-mesh, 483 bands, 100 eV screening cutoff): 8 s on 16 vCPUs (AMD EPYC).", "r²SCAN single point with band energies, 2 runs (13 atoms, 5×5×5 k-mesh): 8 s (bands at 14 k-points) and 10 s (bands at 3 k-points) on 4 vCPUs (Intel Xeon).", "r²SCAN+SOC single point with band energies (13 atoms, 108 k-points, with a search for the band edges over many further k-points): 11 s on 16 vCPUs (Intel Xeon).", "Together these used 14 vCPU-minutes."]}}